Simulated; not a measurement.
{"formula": "Sr2AgGe", "space_group": "P2_1/m", "property": "orbital make-up of the electronic states", "method": {"name": "r²SCAN, with Löwdin's projections of the states", "program": "our DFT code", "known_error": "In our tests on 61 crystals, our DFT code and VASP agreed within 0.05 eV on a centre and 1 point on a share nine times in ten, but another choice of orbitals often changes a share by 10 to 60% of itself, and typically moves a centre by 0.1 eV, or by 0.3 for an early metal's d and 0.7 for a metal's p."}, "notes": ["Our DFT code projects the states on free atoms' orbitals, made orthogonal by Löwdin's method, and our own script averages over energy, so counts and shares are approximate.", "A shell's centre is the mean energy of the middle 80% of its filled states, over all its element's atoms, and its marks are the means around their 10% and 90% points. Its count includes its share of the bonds, so a formally empty shell has one too.", "Energies are from the Fermi level, and states are counted down to −12 eV, or −17 for Ge 4s and Ge 4p. A shell may have gaps between its marks, so its centre is a mean and needn't be a level. Weight in a distant band can pull a mark far out, and the centre too.", "Densities of states are of both spins, and are converged to about 5%, except beside narrow peaks and in dips. Those at the Fermi level are averaged over about 0.1 eV, so beside a steep edge they take in its tail.", "The rest of the states lies in shells that aren't named, such as most elements' outer s, or in no orbital, as between the atoms. Most metals' empty p shells aren't projected on, so their neighbours' counts and shares take in part of that weight.", "The empty d shell of Sr is projected on for the shares, and not for the counts.", "The d shell of Sr is wide enough to take in part of the neighbours' states, so its weight at the Fermi level can be too high."], "values": {"filled_shells": {"Ag 4d": {"electrons_per_atom": 9.9, "centre_eV": -4.95, "lower_mark_eV": -5.1, "upper_mark_eV": -4.7}, "Ge 4s": {"electrons_per_atom": 1.7, "centre_eV": -7.96, "lower_mark_eV": -8.4, "upper_mark_eV": -4.4}, "Ge 4p": {"electrons_per_atom": 4.1, "centre_eV": -1.45, "lower_mark_eV": -3.7, "upper_mark_eV": -0.4}}, "states_at_the_fermi_level_per_eV_per_atom": 0.62, "mean_states_per_eV_per_atom_in_ranges_from_the_fermi_level": {"−1.5 to 0 eV": 0.62, "−0.3 to 0 eV": 0.57, "0 to 0.3 eV": 0.57, "0 to 1.5 eV": 0.57}, "shares_at_the_fermi_level_percent": {"Sr 4d": 42, "Ge 4p": 32, "Ag 4d": 2, "Ge 4s": 1, "the rest": 23}, "states_at_the_fermi_level_per_eV_per_atom_of_its_element": {"Sr 4d": 0.52, "Ag 4d": 0.042, "Ge 4s": 0.031, "Ge 4p": 0.8}}, "structure": {"cell": {"a": 6.229, "b": 4.71, "c": 8.839, "beta": 109.94}, "sites": [["Sr", "2e", 0.205, 0.25, 0.4312], ["Sr", "2e", 0.7136, 0.25, 0.9274], ["Ag", "2e", 0.6628, 0.25, 0.2772], ["Ge", "2e", 0.1505, 0.25, 0.7871]], "relaxed_in": "r²SCAN", "starting_structure": "a calculated one from the Alexandria database"}, "ground_state": {"method": "r²SCAN", "program": "our DFT code", "energy_above_hull_meV_per_atom": 56, "magnetic_order": "none"}, "notes_on_the_results": {"notes": ["Within 1.5 eV of the Fermi level the density of states, per eV and atom and averaged over about 0.1 eV, is highest (1.09) at −0.85 eV. It stays above half of that from −1.18 to −0.63 eV. Within 1.5 eV of the Fermi level it is lowest (0.13) at +0.65 eV."]}, "run_times": {"this_property": ["Our DFT code, r²SCAN single point with density of states, 2 runs (8 atoms, 240 k-points, 1,232-point k-mesh for the density of states): 32 to 34 s each on 16 vCPUs (AMD EPYC).", "Of these, the runs added for the analysis of the shells (methods run: r²SCAN) used 8.5 vCPU-minutes.", "Of these, the runs added for the analysis of the Fermi level (methods run: r²SCAN) used 9.1 vCPU-minutes.", "A calculation may also rest on runs that weren't added for it."]}}